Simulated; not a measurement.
{"formula": "CuBr", "space_group": "F-43m", "property": "relaxed structure and ground state", "method": {"name": "rVV10", "program": "VASP 6.6.1", "in_general": "The crystal is relaxed with density functional theory in VASP, a plane-wave PAW code, using rVV10, a nonlocal van der Waals functional, with spin. DFT starts from a learned potential's guess (PET-MAD or PET-OMat) where that lies near the starting structure, and from the starting structure too where the guess goes far. A few collinear magnetic orders are tried wherever a moment survives, and the relaxation keeps the starting symmetry unless such an order lowers it. All this is at 0 K, for perfectly ordered crystals, without zero-point energy, spin–orbit coupling or a Hubbard U. VASP gives the energies, forces and stresses, and our own optimiser moves the atoms and the cell, with the stress corrected for the finite cutoff."}, "structure": {"cell": {"a": 5.74}, "sites": [["Cu", "4a", 0, 0, 0], ["Br", "4c", 0.25, 0.25, 0.25]], "relaxed_in": "rVV10", "starting_structure": "a measured one from the Crystallography Open Database", "before_relaxation": {"space_group": "F-43m", "cell": {"a": 5.695}, "sites": [["Cu", "4a", 0, 0, 0], ["Br", "4c", 0.25, 0.25, 0.25]]}}, "values": {"volume_Å3_per_atom": 23.64, "density_g_per_cm3": 5.04, "formation_energy_eV_per_atom": -0.233, "band_gap_eV": 0.18, "least_direct_gap_eV": 0.18, "magnetic_order": "none"}, "measured": ["Measured at an unlisted temperature: a = 5.695 Å (Hull and Keen, Physical Review B, 1994; COD 9013929). The relaxed volume is 2.4% larger."], "notes_on_the_results": {"notes": ["Relaxed CuBr: space group F-43m, 2 atoms in the primitive cell, 23.64 Å³ per atom, 5.04 g/cm³", "Neighbours: Cu has 4 Br at 2.49 Å [CuBr₄ tetrahedron]. Br has 4 Cu at 2.49 Å.", "Formation energy: −0.233 eV per atom, from fcc Cu (space group Fm-3m) and solid Br₂ (space group Cmce).", "Magnetism: no moments. No lower state came from starting with parallel or opposed spins.", "Band gap (rVV10): 0.18 eV, direct, at Γ."]}, "run_times": {"this_calculation": ["VASP, rVV10 single point, 5 runs: from 9 s (2 atoms, 5×5×5 k-mesh, spin-polarised, light settings) to 25 s (4 atoms, 108 k-points, spin-polarised, light settings) on 16 vCPUs, summing to 71 s.", "The learned potential PET-OMat, finite-difference Hessian to precondition DFT's relaxation (2 atoms): 9 s on 4 vCPUs (AMD EPYC).", "VASP, rVV10 relaxation (2 atoms, 6×6×6 k-mesh, 3 steps): 16 s on 16 vCPUs (AMD EPYC).", "VASP, rVV10 single point with band energies (2 atoms, 432 k-points, bands at 98 k-points): 18 s on 16 vCPUs (AMD EPYC).", "Together these used 29 vCPU-minutes."]}}